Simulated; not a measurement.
{"property": "adsorption energy", "adsorbate": "SiMe3(NHSiMe3)", "adsorbate_name": "hexamethyldisilazane", "adsorbate_formula": "C6H19NSi2", "surface": "bare Ru(0001)", "series": ["Adsorption of trimethylsilyl compounds, Me3SiX, on bare Ru(0001), changing the group X", "Adsorption of SiMe3(NHSiMe3) on the close-packed faces of bare metals, changing the metal", "Adsorption of SiMe3(NHSiMe3) on the metals, nitrides and oxides that meet in selective deposition, changing the surface", "Adsorption of SiMe3(NHSiMe3) on Ru(0001), changing how the surface is ended"], "definition": "The energy of the slab with one adsorbate, less those of the relaxed clean slab and the free adsorbate, so that a negative one means binding. It has no zero-point, thermal or spin–orbit term.", "method": "Plane-wave PAW DFT, with a dipole correction and Gaussian smearing of 0.2 eV, extrapolated to none. r²SCAN+rVV10 relaxed the slabs at a cutoff of 570 eV with a shifted 2×2 mesh, and their energies are single points with a shifted 3×3 mesh. rev-vdW-DF2 and vdW-DF2 each relaxed the lowest structure and its references again, with no search of its own (so a looser form may be lower in it) and with the slab scaled to its own lattice, at 510 eV (570 for vdW-DF2). The free adsorbate is in a box, at Γ with 0.01 eV of smearing, relaxed from a conformer that the learned potential OrbMol chose. The DFT code's cutoffs are the middle of a smooth edge, and its single points have its search for lower electronic states. The slab's runs have no spin.", "slab": "The slab was cut from the bulk crystal, with 4 atomic layers. The lowest 2 are held at the bulk's places. Its cell has 64 Ru, and one adsorbate on one side, which is 0.99 per nm².", "search": "The learned potential PET-MAD with D3 and another learned potential proposed poses from 240 starts and 48 further moves. DFT took a few steps in 10 trials, and went on to relax 5. The search was for the whole molecule, and didn't look for its reactions, whose products may lie much lower. Starts were put in contact, so a barrier may lie between the gas and a structure here.", "known_errors": "Against 16 measured energies of NH₃ and small organic molecules on Cu, Ag, Au and Pt, r²SCAN+rVV10 failed our check. It missed them by 0.22 eV on average (31% of their mean), always binding too strongly, and changes between like cases by 0.22 eV (42%). The other methods' errors in the energies were 11% in rev-vdW-DF2, 34% in vdW-DF2 and 55% in RPBE (4 cases). None of those adsorbates had Si. Against the RPA on its own structures, on Cu, Ru, Mo and TiN, r²SCAN+rVV10 bound molecules more strongly by 0.42 eV on average (44%, in 38 cases), and atoms and radicals by 0.45 eV (12%, in 17). rev-vdW-DF2 did so by 21% and 13%. In 70 random cases, two searches that were at least as thorough as this one differed by over 0.05 eV in five (by up to 1.2 eV, or about 50%), and in a sixth only one of them found a minimum with the molecule whole. So a lower structure is missed in a few per cent or more. In 25 cases, 1.3 to 2 times the area moved the energy by 0.02 eV on average (1%), and 0.19 at most. On ten metallic faces two more held layers moved CO's and O's energies by 0.06 eV on average (2%), and by 0.13 at most.", "adsorption_energy_eV": {"r²SCAN+rVV10": -1.06, "rev-vdW-DF2": -0.79, "vdW-DF2": -0.64}, "agreement": "The 3 functionals agree on the sign. They span 0.42 eV, or 40% of r²SCAN+rVV10's value.", "lower_product_from_another_start": {"about": "So in r²SCAN+rVV10 the whole adsorbate is at best metastable. The barrier to this wasn't calculated and may be high, and other products may lie lower.", "binding": "It is split into C5H16NSi2 (bonded to the surface's Ru) and CH3 (bonded to the surface's Ru). Within the adsorbate 1 Si–C bond opened.", "energy_from_the_same_zero_eV": {"r²SCAN+rVV10": -1.92, "rev-vdW-DF2": -1.57, "vdW-DF2": -0.21}}, "log10_of_the_desorption_rate_per_s": {"about": "Only an estimate, which takes the binding energy for the barrier. Its prefactor of 1e16 per second is assumed, and could be off by two or three powers of ten. Each 0.1 eV of error in the energy is about another, and r²SCAN+rVV10 mostly binds too strongly, so the true rate is probably higher, and may lie outside the range. A reaction may come first.", "150 °C": {"r²SCAN+rVV10": 3, "range_over_the_functionals": [3, 8]}, "300 °C": {"r²SCAN+rVV10": 7, "range_over_the_functionals": [7, 10]}}, "in_r²SCAN+rVV10": {"geometry": {"about": "A bond here is a distance within 0.4 Å of the sum of two covalent radii, or 0.3 Å with H.", "binding": "2 of its H are each bonded to 1 Ru of the surface.", "bonds_to_the_surface": {"adsorbate H (which had bonds to 1 C) to surface Ru": {"ang": [2.02, 2.03], "bond_index_ICOBI": [0.07, 0.06]}}, "height_of_its_lowest_C_over_the_outermost_Ru_ang": 2.82, "its_most_changed_bonds_free_and_adsorbed_ang": {"C–H": [[1.093, 1.125], [1.093, 1.124], [1.092, 1.097], [1.093, 1.097]], "Si–C": [[1.871, 1.884], [1.869, 1.878], [1.869, 1.863], [1.871, 1.866]]}, "largest_move_in_the_slab_but_for_H_ang": {"Ru": 0.04}, "shortest_distance_to_its_periodic_images_ang": 3.27}, "parts_of_the_energy_eV": {"straining_the_slab": 0.05, "straining_the_adsorbate": 0.18, "between_its_periodic_images_without_the_slab": -0.03, "joining_the_two_in_those_shapes": -1.26}, "rVV10's_term_within_the_whole_eV": -0.79, "bader_charges_e": {"net_on_the_adsorbate's_atoms": 0.0, "at_its_closest_bonds_before_and_after": {"adsorbate H (which had bonds to 1 C)": [0.0, -0.04], "surface Ru": [-0.06, 0.0]}}, "dipole_of_the_free_adsorbate_debye": 0.47, "work_function_clean_and_covered_eV": [5.15, 4.04], "d_band_centre_of_the_clean_site_from_the_fermi_level_eV": {"Ru": -1.59}, "other_relaxed_structures": [{"binding": "1 of its H is bonded to 1 Ru of the surface; 1 of its C is bonded to 1 Ru of the surface.", "closest_bonds": ["adsorbate H (which had bonds to 1 C) to surface Ru, 1.98 Å", "adsorbate C (which had bonds to 3 H and 1 Si) to surface Ru, 2.58 Å"], "energy_from_the_same_zero_eV": -1.06}, {"binding": "1 of its H is bonded to 1 Ru of the surface.", "closest_bonds": ["adsorbate H (which had bonds to 1 C) to surface Ru, 1.99 Å"], "energy_from_the_same_zero_eV": -1.04}], "structure": {"about": "In Å, from the slab's nearest atom, with z along the outward normal.", "cell_ang": [[10.788, 0.0, 0.0], [-5.394, 9.343, 0.0], [0.0, 0.0, 30.0]], "adsorbate": ["Si 2.32 -3.35 3.95", "C 2.20 -4.04 5.68", "H 1.42 -4.80 5.75", "H 3.15 -4.50 5.97", "H 1.98 -3.26 6.41", "C 2.80 -4.74 2.78", "H 3.23 -4.20 1.89", "H 1.94 -5.36 2.52", "H 3.60 -5.39 3.15", "C 3.64 -2.03 3.89", "H 3.41 -1.18 4.53", "H 3.75 -1.65 2.86", "H 4.61 -2.42 4.20", "C -1.98 -1.97 3.86", "Si -0.19 -1.44 3.92", "C 0.31 -0.94 5.65", "C 0.01 0.05 2.79", "N 0.81 -2.74 3.37", "H -2.24 -2.33 2.86", "H -2.65 -1.13 4.09", "H -2.18 -2.78 4.57", "H 0.10 -1.73 6.37", "H 1.36 -0.67 5.72", "H -0.27 -0.06 5.95", "H -0.41 0.99 3.16", "H -0.63 -0.23 1.90", "H 1.05 0.21 2.51", "H 0.36 -3.32 2.66"], "nearest_atoms_of_the_slab": ["Ru 0.00 0.00 0.00", "Ru 2.70 -4.69 0.00", "Ru 4.05 -2.32 -0.04", "Ru -2.73 -0.01 -0.04", "Ru 5.42 -4.69 -0.04", "Ru -1.37 -2.38 -0.04", "Ru 1.34 -2.35 -0.03", "Ru -0.03 -4.69 -0.04", "Ru 2.71 -0.01 -0.04", "Ru 1.34 -7.04 -0.04", "Ru -1.35 2.32 -0.05", "Ru 1.35 2.35 -0.04", "Ru -4.05 -2.35 -0.04", "Ru 5.39 -0.01 -0.04", "Ru -2.70 -4.68 -0.04"]}}, "as_the_other_functionals_relaxed_it": {"rev-vdW-DF2": {"lattice_longer_by_percent": 0.5, "binding": "1 of its H is bonded to 1 Ru of the surface.", "bond_from_its_H_to_Ru_ang": 2.02}, "vdW-DF2": {"lattice_longer_by_percent": 3.6, "binding": "No atom of it is within bonding distance of the surface, and it has no ordinary hydrogen bond.", "distance_from_its_H_to_Ru_ang": 2.72}}, "orbital_levels_from_the_vacuum_eV": {"about": "An empty level within 1.2 eV of the vacuum is left out.", "r²SCAN+rVV10": {"free_adsorbate": {"highest_filled": -5.75}}}, "runs_below": "They are those on the slab with its adsorbate, and any that ran out of memory. The references' had like inputs, and are left out with their warnings. The first steps were stopped after six on purpose, which the DFT code can call a failure.", "run_times": ["run in the DFT code that needed more memory: 43 s on 8 vCPUs (AMD EPYC).", "relaxations with a learned potential, and not DFT (92 atoms): 44 s on one shared H100.", "search for poses with the learned potential PET-MAD-S 1.6.0 and D3 (92 atoms): 1,553 s on 16 vCPUs (AMD EPYC).", "r²SCAN+rVV10 first steps from several poses in the DFT code, 3 runs (92 atoms): 400 to 998 s each on 8 vCPUs (AMD EPYC).", "r²SCAN+rVV10 relaxation, 5 runs (92 atoms): 357 to 1,341 s each on 8 vCPUs (AMD EPYC, Intel Xeon).", "r²SCAN+rVV10 single point, 4 runs (92 atoms): 371 to 598 s each on 8 vCPUs (AMD EPYC, Intel Xeon).", "rev-vdW-DF2 relaxation, 2 runs (92 atoms): 214 to 537 s each on 8 vCPUs (AMD EPYC).", "rev-vdW-DF2 single point, 2 runs (92 atoms): 85 to 125 s each on 8 vCPUs (AMD EPYC).", "vdW-DF2 relaxation, 2 runs (92 atoms): 356 to 594 s each on 8 vCPUs (AMD EPYC).", "vdW-DF2 single point, 2 runs (92 atoms): 46 to 57 s each on 16 vCPUs (AMD EPYC)."]}